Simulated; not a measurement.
{"fragment": "H2", "formula": "H2", "covered_by": "PhMe*, 3 in the cell, or 1.7 a nm²", "abbreviations": {"PhMe": "toluene, C7H8"}, "face": "Mo(110)", "about": "Part of a network of reactions for the thermal atomic layer deposition of Mo on itself. The slab was cut from the crystal at rev-vdW-DF2's lattice (a = 3.149 Å), and is 6.7 Å thick, with its lowest 50% of atoms held. In rev-vdW-DF2's tests of this slab with Cl, CO and an adatom, a finer k-mesh than the energies' moved an energy of adsorption by up to 0.03 eV (1.5%), a wider cell (where the site was the same) by 0.02 eV (0.8%), and more held layers by 0.02 eV (0.9%), where the percentages are of those energies' mean size. ", "method": "Plane-wave PAW DFT in our DFT code. rev-vdW-DF2 made the structures and vibrations, from starts that learned potentials proposed, and r²SCAN+rVV10, optB88-vdW and RPBE are single points on those structures. optB88-vdW is close kin to rev-vdW-DF2, so their agreement shows little. RPBE has no dispersion, so it binds large fragments too weakly, to the slab and to each other. A star marks what is adsorbed. Energies are electronic, with no zero-point energy unless they say so. PET-MAD ran with D3 dispersion. The slab is Mo100, with its lowest 50 atoms held, in a cell of 1.75 nm² by 25 Å, with a dipole correction. Its k-mesh is 2×2 shifted for structures and 3×3 for energies, which are extrapolated from a Gaussian smearing of 0.2 eV. Each energy had a search for lower electronic states. rev-vdW-DF2's also tested for a magnet, and the other methods have spin only where it found one. In a bond or a structure the slab's atoms are marked (s) and the layer's (l), and z is from the slab's highest atom under the layer alone. Atoms count as bonded within 1.22 times the sum of their covalent radii plus 0.1 Å, and hollows of different stacking aren't told apart. Wavenumbers are with the slab held still, so by the reduced mass the stretch of a bond to one of its atoms is too low, by up to about half where that atom is much the lighter. The layer is held still too, so the stretch of a heavy atom's bond to one of its light atoms can be several times too low. The layer's copies are spectators, and whatever the equation names is added to them. Every structure has that same count, which stay whole on the slab but are arranged anew, and its energy is taken against the layer alone, as its own search arranged it, which needn't be the lowest way. What is added can squeeze the spectators into the rest of a small cell, which can cost more than on a wide face at this coverage. Only a metal atom that is added, bare or in a complex, may bond to spectators, and not if one of its ligands is their like. Any other bond to one counts as another species, and so as another step. Whether such a layer would form, or last at a process's temperature, isn't tested here.", "the_layer_alone_in_rev-vdW-DF2": {"copies_by_their_bonds": {"C to 1 Mo (×3); C to 2 Mo (×2); C to 3 Mo": 2, "C to 1 Mo (×3); C to 2 Mo (×3)": 1}}, "known_errors": ["Against 9 binding energies of H, O and small molecules on Ru, Rh and Ir, derived from measurements, the mean absolute error was 0.33 eV (29% of the mean size) in rev-vdW-DF2, 0.49 (43%) in r²SCAN+rVV10, 0.33 (29%) in optB88-vdW and 0.29 (25%) in RPBE. In rev-vdW-DF2, all of them were too strong. RPBE's error is mostly that of NH₃ and two alkanes, which it binds too weakly or not at all. In rev-vdW-DF2, 7 differences between them of over 0.2 eV (0.61 on average) were 25% off, and 100% had the right sign. So rev-vdW-DF2 missed our pass mark (0.2 eV and 25%, with differences under 50% off and 85% right in sign). Trends between faces are barely tested. No measured case had a halogen, a precursor or a large ligand, or was on Mo or a compound.", "That check is of clean faces. Among spectators only two values were checked, water's binding among O on Ru and CO's barrier to burning among O on Rh (with 0.44 of a layer, against the measured 0.5), and the mean absolute error was 0.18 eV (20% of the mean size) in rev-vdW-DF2, 0.33 (37%) in r²SCAN+rVV10, 0.18 (21%) in optB88-vdW and 0.27 (30%) in RPBE. These are too few for a pass.", "A lower arrangement may exist. A fragment that is no step's reactant has seldom had such a start.", "Of 161 random states and tops on covered faces, a search twice as long from another seed found one lower by over 0.1 eV for 29 (18%), by 1.12 eV at most, and only a higher one for 25. It found one for 1 of the 2 that had none.", "In 14 random cases with no spin in the narrower cells, VASP's r²SCAN+rVV10 gave the saddles' heights over their two ends within 0.008 eV of this program's on average (1.0% of their mean size), and 0.04 eV at worst."], "search": "The learned potential PET-MAD relaxed 56 starts, and then 32 changes to the lowest. The starts brought the free molecule down onto the layer or into a hole in it, or took its poses from the clean face, so a lower form may lie behind a barrier. Some were set aside, as it broke up (3 starts). Another learned potential relaxed the lowest again. DFT relaxed 6 of the proposed structures.", "reaction": "H2(g) → H2*", "its_energy_eV": {"covered": {"rev-vdW-DF2": -0.34, "r²SCAN+rVV10": -0.43, "optB88-vdW": -0.3, "RPBE": -0.13, "range": "0.30 eV, 100% of their mean size (0.13 eV without RPBE)", "signs": "agree"}, "clean": {"rev-vdW-DF2": -0.4, "r²SCAN+rVV10": -0.49, "optB88-vdW": -0.35, "RPBE": -0.21}}, "rise_from_the_clean_face_eV": {"rev-vdW-DF2": 0.06, "r²SCAN+rVV10": 0.06, "optB88-vdW": 0.05, "RPBE": 0.08, "range": "0.03 eV, of values near zero (0.01 eV without RPBE)", "signs": "agree"}, "entrance": {"about": "A rough estimate of what it costs to get through the layer. PET-MAD pressed the molecule through the layer onto the slab and lifted it off in several ways, and DFT relaxed only the highest point of the lowest one or two, with the height of its centre held and springs that keep its bonds from stretching far, which can raise it. A point whose layer then moved by over 0.8 Å is passed over, so the easiest way in may be lower. It lay 5.2 Å from the slab. That is no saddle, it includes any rearranging of the layer, and the factor has no entropy.", "above_the_free_molecule_eV": {"r²SCAN+rVV10": 0.43, "optB88-vdW": 0.33, "RPBE": 0.31, "signs": "agree"}, "°C": [200, 300, 400], "log10_Boltzmann_factor": {"rev-vdW-DF2": [-3.7, -3.0, -2.6], "r²SCAN+rVV10": [-4.6, -3.8, -3.2], "optB88-vdW": [-3.5, -2.9, -2.4], "RPBE": [-3.3, -2.8, -2.3], "range": [1.3, 1.0, 0.9], "range_without_RPBE": [1.1, 0.9, 0.8]}}, "in_rev-vdW-DF2": {"bonded": "H to 1 Mo (×2)", "bonded_on_the_clean_face": "H to 1 Mo (×2)", "bonds_to_the_slab_Å": {"H1–Mo(s)": [1.9], "H2–Mo(s)": [1.9]}, "own_bonds_Å": {"H1–H2": 0.88}, "bader_charge_e": -0.2, "bader_charges_e": {"H1": -0.1, "H2": -0.1}, "work_function_eV": {"the_layer_alone": 3.63, "with_it": 3.58}, "wavenumbers_cm-1": "197 248 290 821 1512 2414", "to_the_nearest_spectators_Å": ["H2–H(l) 2.64", "H2–H(l) 3.40", "H1–H(l) 3.42"], "structure_Å": "H1 0.00 0.00 1.76; H2 -0.68 0.55 1.75; Mo(s) -0.35 0.24 -0.09; H(l) 0.55 2.75 2.54; H(l) -3.92 -0.26 2.39; H(l) 0.40 -3.34 2.39"}, "notes": ["Some of the clean face's values are from a cell of another width."], "doubts": ["Some of these results are doubtful; see the notes after them."], "notes_on_the_results": {"doubts": ["On PET-MAD 17 of 40 starts of H2* on the clean face broke up, so it may split as it lands. Its state is only the lowest that stayed whole."]}, "run_times": ["a search for a fragment's layers with the learned potential PET-MAD (175 atoms): 1,630 s on 16 vCPUs (AMD EPYC).", "anneals by molecular dynamics, and relaxations with a learned potential, and not DFT (145 atoms): 98 s on one shared H100.", "relaxations with a learned potential, and not DFT, 2 runs (145 to 147 atoms): 1 to 2 s each on one shared H100.", "rev-vdW-DF2 relaxation of a slab in our DFT code, 11 runs (145 to 147 atoms): 261 to 894 s each on 16 vCPUs (AMD EPYC, Intel Xeon).", "rev-vdW-DF2 single point on a slab in our DFT code, with a search for lower electronic states, 4 runs (145 to 147 atoms): 84 to 824 s each on 16 vCPUs (AMD EPYC, Intel Xeon).", "a search for a fragment's poses with the learned potential PET-MAD (102 atoms): 205 s on 16 vCPUs (AMD EPYC).", "a search for a fragment's poses among spectators with the learned potential PET-MAD (147 atoms): 643 s on 16 vCPUs (AMD EPYC).", "r²SCAN+rVV10 single point on a slab in our DFT code, with a search for lower electronic states, 3 runs (145 to 147 atoms): 291 to 483 s each on 16 vCPUs (AMD EPYC).", "optB88-vdW single point on a slab in our DFT code, with a search for lower electronic states, 3 runs (145 to 147 atoms): 164 to 215 s each on 16 vCPUs (AMD EPYC).", "RPBE single point on a slab in our DFT code, with a search for lower electronic states, 3 runs (145 to 147 atoms): 84 to 178 s each on 16 vCPUs (AMD EPYC).", "rev-vdW-DF2 force constants of an adsorbate by finite differences in our DFT code (147 atoms): 1,070 s on 16 vCPUs (Intel Xeon).", "rev-vdW-DF2 relaxation with a molecule's height held in our DFT code, with the learned potential PET-MAD choosing the steps, 2 runs (147 atoms): 199 to 510 s each on 16 vCPUs (AMD EPYC, Intel Xeon)."]}